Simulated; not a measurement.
{"series": "the reactions of one N vacancy (at N4, a vacancy of N) in a stack of Si₃N₄ on the polar faces of Al₀.₂₅Ga₀.₇₅N, by the reagent", "what_changes": "the reagent", "about": "These values are gathered from the members' own records, and the series may have further members that aren't given here. A pair of members is compared in the methods that have both. The methods disagree on it if two put it in opposite orders, each by more than any stated margin, and it's otherwise too close to tell if one is within that margin. Signs are counted likewise. A percentage is null where the mean size is within the margin. Agreement between methods doesn't show that they're right.", "quantities": [{"quantity": "the barrier from the start, in eV", "methods_and_checks": ["Plane-wave PAW DFT, with waves that fade out about a cutoff of 510 eV and end at 561, the one k-point (¼, ¼, ¼) and 0.01 eV of Gaussian smearing. A learned potential proposed each route, and r²SCAN and HSE06 each relaxed its ends and its elastic band, unless a member's note says otherwise. The other hybrids are single points on HSE06's path, and the other functionals on r²SCAN's. Each member has its own lowest route, so the partner atoms can differ, as well as what the series changes. A route has a start and an end. Each is this route's own local minimum, with the reactants or the products side by side, and their lowest form can lie well under it. Against 10 measured activation energies of H₂'s reaction with dangling bonds and of the H's loss, with zero-point terms, HSE06 was 0.35 eV off on average (16% of their size). That missed our marks, but beat predicting no change between like cases. The others' mean misses were: HISS 0.36 eV (17%), r²SCAN 0.39 eV (18%). At the Si and Ge of a channel, its barriers counted from H₂ in the gas were on average 0.33 eV too low (21%), and its energies to free an H atom 0.48 eV too high (18%). Some of the measured barriers count from H₂ dissolved in the oxide, which could move that first error by 0.1 eV (6%) either way. Those are all in Si, SiGe, SiC or SiO₂, and no other material's, passivant's or step's energy was checked."], "members": [{"member": "H that leaves", "note": "The step is H in the N vacancy → the vacancy + H on a nearby anion, in a cell of charge +2. The two paths differ in whether Ga18–Si188 changes, so some of the functionals' spread may come from that.", "HSE06": 1.9, "HISS": 2.17, "r²SCAN": 1.82}, {"member": "H₂", "note": "The step is the N vacancy + H₂ → 2 H on its cations, in a cell of charge +1. In HSE06 and r²SCAN the start reacted as it relaxed, so it was relaxed again with Si188–H293, Ga18–H294 and Ga17–H293 held apart, at about a learned potential's distance. It is no minimum, and energies that count from it depend on that distance. In HSE06 and r²SCAN the start's H₂ is stretched, so it is bound to the site and not free. In HSE06 and r²SCAN the program warned that the band's barrier is doubtful. In HSE06 and r²SCAN no point of the path is higher than its start, which stands for the top. In HSE06 the path from the start has to climb at least 0.54 eV out of a well past the top, which is more than its barrier. So no rate is given that way. In HSE06 the path passes a well of at least 0.54 eV, so it is more than one step, and only one of its tops was climbed. In HSE06 the path dips at least 0.48 eV under its end on that side of the top, so the barrier from that dip is higher. In r²SCAN the path from the start has to climb at least 0.56 eV out of a well past the top, which is more than its barrier. So no rate is given that way. In r²SCAN the path passes a well of at least 0.56 eV, so it is more than one step, and only one of its tops was climbed. In r²SCAN the path dips at least 0.47 eV under its end on that side of the top, so the barrier from that dip is higher.", "HSE06": 0.0, "HISS": 0.0, "r²SCAN": 0.0}], "agreement": {"margin": 0.05, "all methods": {"on_each_member's_sign": {"agree": 1, "disagree": 0, "too_close_to_tell": 1}, "on_each_pair's_order": {"agree": 1, "disagree": 0}}, "HISS against HSE06": {"on_each_member's_sign": {"agree": 1, "disagree": 0, "too_close_to_tell": 1}, "on_each_pair's_order": {"agree": 1, "disagree": 0}, "mean_difference": 0.135, "mean_absolute_difference_as_percent_of_the_mean_size": 14.2, "mean_absolute_difference_in_changes_between_members_as_percent_of_their_mean_size": 14.2}, "r²SCAN against HSE06": {"on_each_member's_sign": {"agree": 1, "disagree": 0, "too_close_to_tell": 1}, "on_each_pair's_order": {"agree": 1, "disagree": 0}, "mean_difference": -0.04, "mean_absolute_difference_as_percent_of_the_mean_size": 4.2, "mean_absolute_difference_in_changes_between_members_as_percent_of_their_mean_size": 4.2}}}, {"quantity": "the reverse barrier, in eV", "methods_and_checks": ["Plane-wave PAW DFT, with waves that fade out about a cutoff of 510 eV and end at 561, the one k-point (¼, ¼, ¼) and 0.01 eV of Gaussian smearing. A learned potential proposed each route, and r²SCAN and HSE06 each relaxed its ends and its elastic band, unless a member's note says otherwise. The other hybrids are single points on HSE06's path, and the other functionals on r²SCAN's. Each member has its own lowest route, so the partner atoms can differ, as well as what the series changes. A route has a start and an end. Each is this route's own local minimum, with the reactants or the products side by side, and their lowest form can lie well under it. Against 10 measured activation energies of H₂'s reaction with dangling bonds and of the H's loss, with zero-point terms, HSE06 was 0.35 eV off on average (16% of their size). That missed our marks, but beat predicting no change between like cases. The others' mean misses were: HISS 0.36 eV (17%), r²SCAN 0.39 eV (18%). At the Si and Ge of a channel, its barriers counted from H₂ in the gas were on average 0.33 eV too low (21%), and its energies to free an H atom 0.48 eV too high (18%). Some of the measured barriers count from H₂ dissolved in the oxide, which could move that first error by 0.1 eV (6%) either way. Those are all in Si, SiGe, SiC or SiO₂, and no other material's, passivant's or step's energy was checked."], "members": [{"member": "H that leaves", "note": "The step is H in the N vacancy → the vacancy + H on a nearby anion, in a cell of charge +2. The two paths differ in whether Ga18–Si188 changes, so some of the functionals' spread may come from that.", "HSE06": 3.44, "HISS": 3.61, "r²SCAN": 3.29}, {"member": "H₂", "note": "The step is the N vacancy + H₂ → 2 H on its cations, in a cell of charge +1. In HSE06 and r²SCAN the start reacted as it relaxed, so it was relaxed again with Si188–H293, Ga18–H294 and Ga17–H293 held apart, at about a learned potential's distance. It is no minimum, and energies that count from it depend on that distance. In HSE06 and r²SCAN the start's H₂ is stretched, so it is bound to the site and not free. In HSE06 and r²SCAN the program warned that the band's barrier is doubtful. In HSE06 and r²SCAN no point of the path is higher than its start, which stands for the top. In HSE06 the path from the start has to climb at least 0.54 eV out of a well past the top, which is more than its barrier. So no rate is given that way. In HSE06 the path passes a well of at least 0.54 eV, so it is more than one step, and only one of its tops was climbed. In HSE06 the path dips at least 0.48 eV under its end on that side of the top, so the barrier from that dip is higher. In r²SCAN the path from the start has to climb at least 0.56 eV out of a well past the top, which is more than its barrier. So no rate is given that way. In r²SCAN the path passes a well of at least 0.56 eV, so it is more than one step, and only one of its tops was climbed. In r²SCAN the path dips at least 0.47 eV under its end on that side of the top, so the barrier from that dip is higher.", "HSE06": 1.29, "HISS": 1.48, "r²SCAN": 1.29}], "agreement": {"margin": 0.05, "all methods": {"on_each_member's_sign": {"agree": 2, "disagree": 0}, "on_each_pair's_order": {"agree": 1, "disagree": 0}}, "HISS against HSE06": {"on_each_member's_sign": {"agree": 2, "disagree": 0}, "on_each_pair's_order": {"agree": 1, "disagree": 0}, "mean_difference": 0.18, "mean_absolute_difference_as_percent_of_the_mean_size": 7.6, "mean_absolute_difference_in_changes_between_members_as_percent_of_their_mean_size": 0.9}, "r²SCAN against HSE06": {"on_each_member's_sign": {"agree": 2, "disagree": 0}, "on_each_pair's_order": {"agree": 1, "disagree": 0}, "mean_difference": -0.075, "mean_absolute_difference_as_percent_of_the_mean_size": 3.2, "mean_absolute_difference_in_changes_between_members_as_percent_of_their_mean_size": 7.0}}}, {"quantity": "the reaction energy, in eV", "methods_and_checks": ["Plane-wave PAW DFT, with waves that fade out about a cutoff of 510 eV and end at 561, the one k-point (¼, ¼, ¼) and 0.01 eV of Gaussian smearing. A learned potential proposed each route, and r²SCAN and HSE06 each relaxed its ends and its elastic band, unless a member's note says otherwise. The other hybrids are single points on HSE06's path, and the other functionals on r²SCAN's. Each member has its own lowest route, so the partner atoms can differ, as well as what the series changes. A route has a start and an end. Each is this route's own local minimum, with the reactants or the products side by side, and their lowest form can lie well under it. Against 10 measured activation energies of H₂'s reaction with dangling bonds and of the H's loss, with zero-point terms, HSE06 was 0.35 eV off on average (16% of their size). That missed our marks, but beat predicting no change between like cases. The others' mean misses were: HISS 0.36 eV (17%), r²SCAN 0.39 eV (18%). At the Si and Ge of a channel, its barriers counted from H₂ in the gas were on average 0.33 eV too low (21%), and its energies to free an H atom 0.48 eV too high (18%). Some of the measured barriers count from H₂ dissolved in the oxide, which could move that first error by 0.1 eV (6%) either way. Those are all in Si, SiGe, SiC or SiO₂, and no other material's, passivant's or step's energy was checked."], "members": [{"member": "H that leaves", "note": "The step is H in the N vacancy → the vacancy + H on a nearby anion, in a cell of charge +2. The two paths differ in whether Ga18–Si188 changes, so some of the functionals' spread may come from that.", "HSE06": -1.54, "HISS": -1.44, "r²SCAN": -1.48}, {"member": "H₂", "note": "The step is the N vacancy + H₂ → 2 H on its cations, in a cell of charge +1. In HSE06 and r²SCAN the start reacted as it relaxed, so it was relaxed again with Si188–H293, Ga18–H294 and Ga17–H293 held apart, at about a learned potential's distance. It is no minimum, and energies that count from it depend on that distance. In HSE06 and r²SCAN the start's H₂ is stretched, so it is bound to the site and not free. In HSE06 and r²SCAN the program warned that the band's barrier is doubtful. In HSE06 and r²SCAN no point of the path is higher than its start, which stands for the top. In HSE06 the path from the start has to climb at least 0.54 eV out of a well past the top, which is more than its barrier. So no rate is given that way. In HSE06 the path passes a well of at least 0.54 eV, so it is more than one step, and only one of its tops was climbed. In HSE06 the path dips at least 0.48 eV under its end on that side of the top, so the barrier from that dip is higher. In r²SCAN the path from the start has to climb at least 0.56 eV out of a well past the top, which is more than its barrier. So no rate is given that way. In r²SCAN the path passes a well of at least 0.56 eV, so it is more than one step, and only one of its tops was climbed. In r²SCAN the path dips at least 0.47 eV under its end on that side of the top, so the barrier from that dip is higher.", "HSE06": -1.29, "HISS": -1.48, "r²SCAN": -1.29}], "agreement": {"margin": 0.05, "all methods": {"on_each_member's_sign": {"agree": 2, "disagree": 0}, "on_each_pair's_order": {"agree": 0, "disagree": 0, "too_close_to_tell": 1}}, "HISS against HSE06": {"on_each_member's_sign": {"agree": 2, "disagree": 0}, "on_each_pair's_order": {"agree": 0, "disagree": 0, "too_close_to_tell": 1}, "mean_difference": -0.045, "mean_absolute_difference_as_percent_of_the_mean_size": 10.2, "mean_absolute_difference_in_changes_between_members_as_percent_of_their_mean_size": 116.0}, "r²SCAN against HSE06": {"on_each_member's_sign": {"agree": 2, "disagree": 0}, "on_each_pair's_order": {"agree": 1, "disagree": 0}, "mean_difference": 0.03, "mean_absolute_difference_as_percent_of_the_mean_size": 2.1, "mean_absolute_difference_in_changes_between_members_as_percent_of_their_mean_size": 24.0}}}]}